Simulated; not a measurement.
{"formula": "Zn2Pt2O7", "space_group": "Fd-3m", "property": "magnetic ground state among collinear orders", "method": {"name": "r²SCAN", "program": "dft", "known_error": "On oxides and halides that come out as metals without a U in our tests, it told rightly whether a magnet has a net moment or is an antiferromagnet in 25 of 44, and gave moments to 32 of 38 that have no magnetic order. Its competing phases and elements may have used any of our builds. Put on one zero, their energies agreed within 0.13 meV per atom in nine of ten, but about one magnetic run in fifty ended in another state."}, "notes": ["The moments are spins alone, and a site's is that within a sphere whose radius is about 0.4 of its atom's shortest bond.", "A label such as O1 counts that element's sites, in the structure's order.", "The values with spin–orbit coupling rest on a further run, with no atom moved and the spins started along c. All the others leave it out.", "Without a U, r²SCAN can turn an insulating oxide or halide with moments into a metal.", "r²SCAN can give a metal moments that are too large, or that the real one lacks, and can choose the wrong order."], "caution": "Some of these results are doubtful; see the notes after them.", "values": {"magnetic_order": "ferromagnetic", "kind_of_order_is_decided_in_this_method": true, "net_moment_μB_per_formula_unit": 1.77, "magnetisation_T": 0.17, "site_moments_μB": {"Zn": 0.04, "Pt": 0.23, "O1": 0.3, "O2": 0.12}, "spin_polarisation_at_fermi_level_percent": -61, "with_spin_orbit": {"sizes_of_spin_moments_μB": {"Pt": 0.15, "O": {"from": 0.08, "to": 0.18}}, "net_spin_moment_μB_per_formula_unit": 1.13}, "without_it_on_the_same_k_points": {"sizes_of_spin_moments_μB": {"Pt": 0.22, "O": {"from": 0.12, "to": 0.29}}, "net_spin_moment_μB_per_formula_unit": 1.7}, "list_of_orders": [{"order": "parallel spins", "energy_meV_per_magnetic_atom": 0}, {"order": "no moments", "energy_meV_per_magnetic_atom": 24}]}, "structure": {"origin_choice": 2, "cell": {"a": 9.828}, "sites": [["Zn", "16c", 0, 0, 0], ["Pt", "16d", 0.5, 0.5, 0.5], ["O", "8a", 0.125, 0.125, 0.125], ["O", "48f", 0.4104, 0.125, 0.125]], "relaxed_in": "r²SCAN", "starting_structure": "a calculated one from the Alexandria database"}, "ground_state": {"method": "r²SCAN", "program": "dft", "energy_above_hull_meV_per_atom": 126}, "notes_on_the_results": {"notes": ["By their coarse meshes of k-points, the list's energies can be several meV off.", "The polarisation is averaged over about 0.1 eV, and is negative since it favours the minority spin.", "This is the lowest state found from 13 collinear starts. The list's distances and energies, per Pt, are from rougher runs with fewer k-points, on the structure relaxed from parallel spins. With the two compared states relaxed and with the full k-points, the best other state lies 19.0 meV per Pt higher.", "It isn't a half-metal: the majority spin has a gap of 2.68 eV, but the Fermi level lies 0.16 eV below it."]}}